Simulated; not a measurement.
{"formula": "TbYCu2O4", "space_group": "P-3m1", "property": "relaxed structure and formation energy", "method": {"name": "r²SCAN", "program": "our DFT code", "known_error": "On compounds of trivalent lanthanides with 4f in the core in our tests, it missed measured volumes by 1.5% and five formation enthalpies by 0.1 eV per atom on average. Its competing phases and elements may have used any of our builds. Put on one zero, their energies agreed within 0.13 meV per atom in nine of ten, but about one magnetic run in fifty ended in another state."}, "notes": ["A learned potential took the relaxation's first steps, and DFT finished it. No distortion of lower symmetry was looked for, except any that an order of spins or orbitals brings, so the crystal may be unstable against one.", "The hull is built from a list of measured and predicted phases of these elements, in the same method. Most of those were relaxed by a learned potential and then loosely by DFT, which in a few left the potential's cell as it was.", "A label such as O1 counts that element's sites, in the structure's order.", "Our list of phases has no other structure of this formula, so none was compared.", "Tb is calculated as trivalent, with its 4f electrons held in the core, so their moment and levels are left out. Its PAW file is pslibrary's, regenerated with an added f projector that was set by agreement with VASP.", "r²SCAN puts Cu's and Ag's filled d levels too high, so such a compound's gap is typically 0.8 to 1.5 eV too narrow, and can close."], "structure": {"cell": {"a": 3.547, "c": 11.331}, "sites": [["Tb", "1a", 0, 0, 0], ["Y", "1b", 0, 0, 0.5], ["Cu", "2d", "1/3", "2/3", 0.2507], ["O", "2d", "1/3", "2/3", 0.0912], ["O", "2d", "1/3", "2/3", 0.4102]], "relaxed_in": "r²SCAN", "before_relaxation": {"source": "a calculated one from the Open Quantum Materials Database", "space_group": "P-3m1", "cell": {"a": 3.52, "c": 11.434}, "sites": [["Tb", "1a", 0, 0, 0], ["Y", "1b", 0, 0, 0.5], ["Cu", "2d", "1/3", "2/3", 0.2503], ["O", "2d", "1/3", "2/3", 0.0919], ["O", "2d", "1/3", "2/3", 0.4088]]}}, "values": {"formation_energy_eV_per_atom": -2.59, "energy_above_hull_meV_per_atom": 23, "band_gap_eV": 2.95, "gap_is_direct": false, "least_direct_gap_eV": 3.0, "density_g_per_cm3": 5.9, "volume_Å3_per_atom": 15.43, "magnetic_order_without_4f_moments": "none", "dimensions_of_bonding": 3, "is_polar": false, "nearest_neighbours_Å": {"Cu–O": 1.81, "Tb–O": 2.29, "Y–O": 2.29}, "neighbours": {"Tb": "6 O at 2.29 Å [TbO₆ octahedron, angles 79 to 101°]", "Y": "6 O at 2.29 Å [YO₆ octahedron, angles 78 to 102°]", "Cu": "2 O at 1.81 Å (180° apart)", "O1": "1 Cu at 1.81 Å and 3 Tb at 2.29 Å", "O2": "1 Cu at 1.81 Å and 3 Y at 2.29 Å"}, "shortest_distances_of_other_pairs_Å": {"Y–Cu": 3.49, "Tb–Cu": 3.5, "Tb–Tb": 3.55, "Y–Y": 3.55, "Cu–Cu": 3.55}, "lowest_mixture_of_other_formulas": [{"formula": "Tb11Y5O24", "space_group": "C2", "share_of_atoms": 0.455, "formation_energy_eV_per_atom": -3.873, "structure_is_by_analogy": true}, {"formula": "CuO", "space_group": "C2/c", "share_of_atoms": 0.25, "formation_energy_eV_per_atom": -0.771, "structure_is_from": "the Materials Project"}, {"formula": "Y2O3", "space_group": "Ia-3", "share_of_atoms": 0.171, "formation_energy_eV_per_atom": -3.871, "structure_is_from": "the Materials Project"}, {"formula": "Cu", "share_of_atoms": 0.125}], "energy_above_that_mixture_meV_per_atom": 23}, "notes_on_the_results": {"notes": ["Through its 6 O, Tb shares edges with 6 Tb. Through its 6 O, Y shares edges with 6 Y. That count leaves out Cu.", "The formation energy is relative to hcp Tb (taken without spin, though weak 5d moments would lower that metal by about 20 meV per atom in r²SCAN with 4f frozen), hcp Y (ferromagnetic in r²SCAN, unlike the real metal; the moments lower that metal by about 40 meV per Y atom), fcc Cu and O₂ molecules.", "Holding 4f in the core leaves false steps in formation energy from one lanthanide to the next. In our tests against measurement, and relative to La₂O₃, the sesquioxides in plain r²SCAN are bound too weakly by 0.4 eV for each Pr, 0.25 for Nd and 0.1 for Sm, and too strongly by up to 0.1 for Tb to Er and 0.2 for Tm. Gd's and Lu's, with 4f in the valence, are 0.15 and 0.2 too weak on that scale. The steps are smaller in alloys. The energy above the hull mostly cancels these steps. r²SCAN binds monovalent Cu in oxides too weakly against divalent Cu and the metal, by about 0.1 eV for each Cu atom in our test against measurement. So it makes Cu₂O unstable against CuO and Cu, though the real one is stable. A frozen 4f shell overstates the lanthanides' contraction. In our r²SCAN tests against measured cells, insulators' volumes were typically 2% too large with Pr or Nd and 1 to 2% too small with Dy to Tm, against 0.5% too large with Y, La or Lu. Tb's filled 4f level can really lie above the anions' bands, and narrow the gap greatly. Tb₂O₃'s measured optical gap is 3.8 eV (quoted by Gillen et al., arXiv:1208.0503), while in our test HSE06 gave 5.1 with Tb's 4f shell frozen.", "No moments survive from a start with parallel spins.", "The band gap is indirect, from H to M. The least direct gap lies at M."]}, "run_times": {"relaxation_and_ground_state": ["The learned potential PET-OMat, first guess at the structure, which DFT may not use (8 atoms): 12 s on 4 vCPUs (AMD EPYC).", "Our DFT code, r²SCAN single point, 2 runs (8 atoms): 11 s (98 k-points, spin-polarised) and 14 s (432 k-points) on 4 vCPUs (Intel Xeon).", "Our DFT code, r²SCAN relaxation (8 atoms, 98 k-points, 6 steps): 14 s on 4 vCPUs (Intel Xeon).", "Our DFT code, r²SCAN single point with band energies, 2 runs (8 atoms, 98 k-points): 9 s (bands at 11 k-points) and 16 s (bands at 70 k-points) on 4 vCPUs (Intel Xeon).", "Together these used 5.1 vCPU-minutes."]}}